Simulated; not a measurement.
{"formula": "Nb12Bi3Sb", "space_group": "Pmmm", "property": "Mössbauer parameters", "of": {"nucleus": "121Sb"}, "method": {"name": "r²SCAN", "program": "dft", "known_error": "In our tests its isomer shifts missed 16 measured ones by 0.5 mm/s on average, and its quadrupole couplings missed 83 measured ones of various elements, three of them Sb's, by 10% in the median."}, "notes": ["The parameters are for atoms at rest. Velocities are for the γ ray of 37.13 keV. The coupling is eQVzz, for the ground level's tabulated quadrupole moment Q of −543 mb (Stone, IAEA, INDC(NDS)-0833, 2021).", "The isomer shift is against InSb, from the density at the nucleus by a straight line that is fitted to the measured shifts of 16 sites. In our tests that line put InSb itself at +0.47 mm/s, and not at zero. How well it ranks similar crystals hasn't been tested.", "Spin–orbit coupling is left out, which can move the gradients at and beside Bi and Sb. In our tests it moved some heavy elements' by next to nothing, and Bi's in Bi₂Se₃ by over half."], "values": {"sites": {"Sb": {"isomer_shift_mm_per_s": 3.29, "quadrupole_coupling_mm_per_s": 0.65, "Vzz_1e21_V_per_m2": -1.49, "asymmetry": 0.18, "Vzz_axis": "along c"}}}, "structure": {"cell": {"a": 5.335, "b": 5.335, "c": 10.673}, "sites": [["Nb", "2m", 0, 0.2498, 0], ["Nb", "2n", 0, 0.2529, 0.5], ["Nb", "2s", 0.5, 0, 0.1253], ["Nb", "2s", 0.5, 0, 0.3767], ["Nb", "4x", 0.2518, 0.5, 0.2531], ["Bi", "1f", 0.5, 0.5, 0], ["Bi", "2q", 0, 0, 0.2503], ["Sb", "1h", 0.5, 0.5, 0.5]], "relaxed_in": "r²SCAN", "starting_structure": "a guess, made by putting other elements into another crystal's structure, and relaxing or resizing it with learned potentials"}, "ground_state": {"method": "r²SCAN", "program": "dft", "energy_above_hull_meV_per_atom": 1, "magnetic_order": "none"}, "notes_on_the_results": {"notes": ["By Löwdin's projections, Sb's valence shell holds 1.35 s and 3.47 p electrons, of which the p orbital along the axis of Vzz holds 1.16 electrons, and the two across it 1.15 each on average. These counts move charge from anions to cations, so they compare only between sites with like neighbours, and to about 0.03 electron. In our tests an imbalance of under 0.2 electron followed the gradient poorly. In a few test crystals an s electron was worth about −19 mm/s of shift, and a p electron +1."]}, "run_times": {"this_property": ["r²SCAN single point with electric field gradients, 2 runs (16 atoms): 14 s (294 k-points) and 22 s (600 k-points) on 16 vCPUs (AMD EPYC).", "r²SCAN single point (16 atoms, 294 k-points): 19 s on 16 vCPUs (AMD EPYC).", "Together these used 15 vCPU-minutes."]}}